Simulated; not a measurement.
{"formula": "C16H12MnN8", "space_group": "C2/c", "property": "phonon spectrum", "method": {"name": "harmonic phonons by finite displacements in r²SCAN+rVV10", "program": "The DFT code for the forces and phonopy 4.13 for the interpolation, with our own scripts for the force constants and sums", "known_error": "In our tests of r²SCAN on magnetic insulators, mostly with a U, the highest optical frequency at Γ, without any longitudinal shift, was typically 1% from the measured one and at worst 35% (17 crystals), and the entropy, which lacks the spins' part, up to 22% too low (4)."}, "notes": ["The force constants are from frozen waves at 6 distinct wavevectors, on a superlattice that is at least 19 Å across.", "The LO–TO splitting is from Born charges and ε∞ found by perturbation theory with PBEsol+U, on the crystal as relaxed in PBEsol+U, with a U of 3.9 eV on Mn, so the longitudinal modes and the highest frequency are less sure than the rest.", "The optical frequencies at Γ are without the shift of the longitudinal modes.", "The sums over the modes are given whether or not the crystal survives to each temperature, and leave out anharmonicity, thermal expansion and the spins' part.", "An instability between the calculated wavevectors could be missed, as could a weak one to a uniform strain.", "The Debye temperature is that of a Debye spectrum with the same mean frequency, and can lie far from the usual one, which rests on the sound waves.", "The dispersion's lines are in the reciprocal axes of the conventional cell, and run from Γ up to the wave that doubles the primitive cell. A point with * is interpolated, which is least sure for the lowest branches, and can make a real mode imaginary. At ζ = 0 the longitudinal modes have their shift for that direction. Only the lowest and the highest modes are listed, and … stands for the rest.", "Wavevectors q are in the reciprocal axes of the conventional cell.", "The remaining notes are on the crystal's structure and ground state.", "Without a U, the gap in r²SCAN+rVV10 of a compound with moments on an open d shell can be several times too narrow.", "r²SCAN+rVV10 can choose the wrong magnetic order, or give one to a crystal that really has none."], "caution": "Some of these results are doubtful; see the notes after them.", "structure": {"cell": {"a": 16.595, "b": 9.605, "c": 11.825, "beta": 119.59}, "sites": [["Mn", "4c", 0.25, 0.25, 0], ["C", "8f", 0.044, 0.1622, 0.9503], ["C", "8f", 0.0516, 0.1529, 0.2707], ["C", "8f", 0.104, 0.282, 0.3395], ["C", "8f", 0.0847, 0.3592, 0.4232], ["C", "8f", 0.1098, 0.1744, 0.6998], ["C", "8f", 0.1346, 0.4792, 0.4799], ["C", "8f", 0.1752, 0.3303, 0.3195], ["C", "8f", 0.2206, 0.4527, 0.378], ["N", "8f", 0.0407, 0.1229, 0.5971], ["N", "8f", 0.123, 0.1905, 1.0033], ["N", "8f", 0.178, 0.2119, 0.791], ["N", "8f", 0.2006, 0.4721, 0.9564], ["H", "8f", 0.0612, 0.1354, 0.187], ["H", "8f", 0.0301, 0.328, 0.4429], ["H", "8f", 0.0842, 0.0634, 0.3351], ["H", "8f", 0.1209, 0.5412, 0.5452], ["H", "8f", 0.194, 0.2749, 0.256], ["H", "8f", 0.2742, 0.5053, 0.8606]], "relaxed_in": "r²SCAN+rVV10", "starting_structure": "a measured one from the Crystallography Open Database"}, "values": {"has_imaginary_modes": null, "highest_frequency_cm-1": 3194, "optical_frequencies_at_gamma_cm-1": [33, 43, 47, 48, 48, 56, 57, 68, 69, 70, 74, 76, 87, 92, 92, 95, 96, 99, 102, 107, 116, 116, 117, 122, 133, 133, 136, 141, 143, 148, 149, 149, 151, 162, 166, 167, 178, 183, 186, 187, 188, 193, 194, 201, 203, 205, 214, 226, 230, 236, 250, 258, 259, 261, 265, 304, 306, 335, 336, 394, 394, 394, 395, 455, 456, 496, 497, 511, 513, 518, 518, 519, 520, 521, 521, 522, 522, 545, 545, 549, 549, 554, 555, 607, 608, 653, 654, 655, 658, 678, 678, 682, 685, 731, 733, 750, 751, 788, 790, 791, 791, 817, 821, 831, 833, 893, 893, 893, 897, 934, 935, 947, 949, 952, 953, 976, 976, 985, 986, 991, 991, 1007, 1007, 1009, 1009, 1021, 1021, 1031, 1031, 1032, 1033, 1089, 1090, 1090, 1092, 1117, 1117, 1125, 1127, 1194, 1194, 1216, 1217, 1219, 1220, 1234, 1234, 1239, 1244, 1248, 1251, 1305, 1305, 1318, 1318, 1343, 1344, 1351, 1351, 1373, 1373, 1391, 1391, 1429, 1430, 1431, 1435, 1449, 1449, 1451, 1453, 1460, 1460, 1463, 1464, 1525, 1526, 1526, 1526, 1585, 1585, 1586, 1586, 1637, 1638, 1642, 1642, 2217, 2230, 2240, 2261, 2274, 2278, 2280, 2284, 3003, 3003, 3009, 3009, 3075, 3075, 3092, 3092, 3155, 3155, 3155, 3156, 3162, 3162, 3163, 3163, 3176, 3177, 3177, 3177, 3193, 3193, 3193, 3193], "highest_longitudinal_frequency_at_gamma_cm-1": 3194, "frequencies_at_zone_boundary_cm-1": {"q = (1/2, 1/2, 0)": [18, 28, 29, 37, 40, 43, 44, 49, 51, 59, 60, 67, 68, 77, 85, 86, 90, 93, 98, 102, 102, 106, 111, 111, 114, 118, 122, 123, 134, 140, 142, 145, 148, 148, 152, 153, 160, 161, 162, 172, 185, 186, 188, 191, 194, 199, 200, 203, 210, 214, 229, 233, 237, 240, 259, 260, 264, 270, 305, 305, 336, 336, 393, 394, 394, 394, 455, 456, 496, 497, 511, 513, 517, 518, 518, 519, 521, 522, 522, 525, 545, 545, 549, 549, 555, 556, 607, 608, 653, 654, 657, 658, 678, 678, 681, 684, 731, 733, 750, 750, 788, 789, 791, 791, 818, 820, 833, 833, 892, 892, 896, 896, 934, 934, 949, 950, 951, 952, 975, 977, 984, 986, 991, 992, 1007, 1007, 1008, 1008, 1021, 1021, 1031, 1031, 1033, 1034, 1089, 1090, 1091, 1092, 1117, 1118, 1124, 1127, 1194, 1194, 1216, 1216, 1220, 1220, 1234, 1235, 1239, 1245, 1248, 1250, 1305, 1305, 1318, 1318, 1343, 1345, 1351, 1351, 1373, 1373, 1391, 1391, 1430, 1430, 1433, 1433, 1448, 1448, 1451, 1453, 1460, 1461, 1462, 1464, 1525, 1526, 1526, 1527, 1585, 1586, 1586, 1587, 1638, 1638, 1643, 1643, 2222, 2224, 2255, 2261, 2273, 2280, 2281, 2285, 3003, 3003, 3009, 3009, 3075, 3075, 3092, 3092, 3155, 3155, 3155, 3156, 3162, 3162, 3162, 3162, 3177, 3177, 3177, 3177, 3193, 3193, 3193, 3193], "q = (1, 0, 1/2)": [22, 22, 27, 27, 42, 42, 50, 50, 56, 56, 62, 62, 77, 77, 83, 83, 97, 97, 101, 101, 104, 104, 106, 106, 111, 111, 123, 123, 138, 138, 141, 141, 149, 149, 156, 156, 160, 160, 167, 167, 185, 185, 190, 190, 195, 195, 200, 200, 212, 212, 230, 230, 240, 240, 261, 261, 265, 265, 305, 305, 336, 336, 393, 393, 395, 395, 455, 455, 497, 497, 513, 513, 515, 515, 519, 519, 522, 522, 524, 524, 545, 545, 549, 549, 555, 555, 608, 608, 654, 654, 657, 657, 678, 678, 682, 682, 732, 732, 750, 750, 788, 788, 791, 791, 819, 819, 833, 833, 892, 892, 897, 897, 934, 934, 949, 949, 952, 952, 975, 975, 986, 986, 991, 991, 1006, 1006, 1010, 1010, 1021, 1021, 1031, 1031, 1033, 1033, 1090, 1090, 1091, 1091, 1118, 1118, 1125, 1125, 1194, 1194, 1216, 1216, 1220, 1220, 1235, 1235, 1242, 1242, 1250, 1250, 1305, 1305, 1318, 1318, 1344, 1344, 1351, 1351, 1373, 1373, 1391, 1391, 1430, 1430, 1433, 1433, 1447, 1447, 1453, 1453, 1461, 1461, 1463, 1463, 1525, 1525, 1527, 1527, 1585, 1585, 1586, 1586, 1638, 1638, 1643, 1643, 2223, 2223, 2259, 2259, 2276, 2276, 2284, 2284, 3003, 3003, 3009, 3009, 3075, 3075, 3092, 3092, 3155, 3155, 3156, 3156, 3162, 3162, 3163, 3163, 3176, 3176, 3177, 3177, 3193, 3193, 3193, 3193], "q = (1/2, 1/2, 1/2)": [23, 30, 30, 31, 38, 39, 42, 47, 58, 63, 63, 63, 72, 72, 76, 80, 86, 96, 99, 100, 102, 105, 108, 113, 116, 119, 126, 129, 131, 139, 139, 144, 148, 149, 151, 154, 162, 164, 168, 175, 184, 186, 188, 188, 191, 194, 198, 203, 207, 216, 228, 233, 237, 253, 255, 259, 261, 268, 305, 306, 335, 337, 393, 394, 394, 394, 455, 456, 496, 497, 514, 514, 515, 517, 518, 519, 521, 522, 523, 524, 545, 545, 549, 549, 555, 557, 607, 608, 652, 654, 657, 659, 678, 678, 682, 684, 732, 732, 750, 751, 788, 789, 791, 791, 819, 820, 832, 833, 892, 893, 895, 896, 933, 934, 947, 949, 953, 953, 976, 976, 985, 986, 991, 991, 1007, 1007, 1008, 1008, 1021, 1021, 1031, 1031, 1033, 1033, 1089, 1090, 1091, 1092, 1117, 1118, 1125, 1125, 1194, 1194, 1216, 1216, 1219, 1220, 1234, 1235, 1242, 1242, 1250, 1250, 1305, 1305, 1318, 1318, 1344, 1344, 1351, 1351, 1373, 1373, 1391, 1391, 1429, 1430, 1431, 1435, 1448, 1448, 1452, 1453, 1460, 1460, 1463, 1463, 1525, 1525, 1527, 1527, 1585, 1586, 1586, 1587, 1638, 1638, 1642, 1643, 2218, 2228, 2240, 2269, 2275, 2275, 2283, 2285, 3003, 3003, 3009, 3009, 3075, 3075, 3092, 3092, 3155, 3155, 3156, 3156, 3162, 3162, 3162, 3162, 3177, 3177, 3177, 3177, 3193, 3193, 3193, 3193], "q = (1, 0, 0)": [23, 26, 28, 39, 40, 41, 46, 52, 56, 60, 63, 65, 69, 69, 79, 83, 83, 89, 98, 104, 106, 110, 111, 111, 119, 120, 122, 124, 127, 141, 141, 142, 148, 151, 153, 153, 162, 163, 165, 176, 182, 186, 187, 190, 191, 191, 197, 198, 204, 222, 232, 233, 235, 252, 252, 262, 263, 269, 305, 305, 336, 336, 393, 393, 394, 395, 455, 456, 497, 497, 512, 513, 517, 518, 518, 518, 521, 522, 523, 523, 545, 545, 549, 549, 554, 556, 608, 608, 652, 655, 657, 658, 678, 678, 680, 683, 731, 733, 750, 751, 788, 789, 790, 791, 818, 819, 833, 834, 892, 893, 894, 899, 933, 934, 946, 950, 952, 954, 975, 976, 985, 986, 991, 991, 1006, 1006, 1009, 1010, 1021, 1021, 1030, 1031, 1033, 1035, 1089, 1090, 1091, 1091, 1118, 1119, 1123, 1126, 1193, 1194, 1216, 1216, 1219, 1221, 1234, 1236, 1241, 1243, 1249, 1251, 1304, 1306, 1318, 1318, 1343, 1345, 1351, 1351, 1372, 1373, 1391, 1391, 1429, 1431, 1431, 1436, 1447, 1447, 1452, 1454, 1461, 1461, 1462, 1463, 1524, 1526, 1527, 1527, 1585, 1586, 1586, 1587, 1638, 1638, 1642, 1644, 2218, 2226, 2238, 2272, 2280, 2280, 2284, 2289, 3003, 3003, 3009, 3009, 3075, 3075, 3092, 3092, 3155, 3155, 3156, 3156, 3162, 3162, 3163, 3163, 3176, 3176, 3177, 3177, 3193, 3193, 3193, 3193], "q = (0, 0, 1/2)": [26, 26, 29, 29, 38, 38, 55, 55, 56, 56, 62, 62, 76, 76, 81, 81, 91, 91, 104, 104, 106, 106, 112, 112, 113, 113, 124, 124, 131, 131, 142, 142, 148, 148, 157, 157, 160, 160, 166, 166, 187, 187, 189, 189, 195, 195, 199, 199, 211, 211, 231, 231, 238, 238, 259, 259, 272, 272, 305, 305, 336, 336, 394, 394, 394, 394, 456, 456, 496, 496, 514, 514, 518, 518, 519, 519, 521, 521, 522, 522, 545, 545, 549, 549, 555, 555, 608, 608, 654, 654, 657, 657, 678, 678, 683, 683, 732, 732, 750, 750, 789, 789, 791, 791, 820, 820, 832, 832, 893, 893, 895, 895, 935, 935, 949, 949, 952, 952, 976, 976, 986, 986, 991, 991, 1007, 1007, 1009, 1009, 1021, 1021, 1031, 1031, 1033, 1033, 1089, 1089, 1092, 1092, 1117, 1117, 1126, 1126, 1194, 1194, 1216, 1216, 1220, 1220, 1234, 1234, 1242, 1242, 1250, 1250, 1305, 1305, 1318, 1318, 1344, 1344, 1351, 1351, 1373, 1373, 1391, 1391, 1430, 1430, 1434, 1434, 1449, 1449, 1452, 1452, 1460, 1460, 1463, 1463, 1526, 1526, 1526, 1526, 1586, 1586, 1586, 1586, 1638, 1638, 1642, 1642, 2223, 2223, 2264, 2264, 2277, 2277, 2282, 2282, 3003, 3003, 3009, 3009, 3075, 3075, 3092, 3092, 3155, 3155, 3156, 3156, 3162, 3162, 3163, 3163, 3177, 3177, 3177, 3177, 3193, 3193, 3193, 3193]}, "dispersion_cm-1": {"(ζ, 0, 0)": {"ζ = 0": [0, 0, 0, 33, 43, 47, 48, 48, 56, 57, 68, 69, 70, 74, 77, 87, 92, "…", 3177, 3193, 3193, 3193, 3193], "ζ = 1/2*": [10, 13, 32, 40, 42, 43, 51, 55, 56, 59, 61, 66, 67, 71, 81, "…", 3177, 3177, 3193, 3193, 3193, 3193], "ζ = 1": [23, 26, 28, 39, 40, 41, 46, 52, 56, 60, 63, 65, 69, 69, 79, "…", 3177, 3193, 3193, 3193, 3193]}, "(0, ζ, 0)": {"ζ = 0": [0, 0, 0, 33, 43, 47, 48, 48, 56, 57, 68, 69, 70, 74, 76, 87, 92, "…", 3177, 3177, 3193, 3193, 3193, 3193], "ζ = 1/2*": [17, 28, 29, 33, 36, 37, 47, 49, 56, 59, 62, 66, 72, 72, 74, "…", 3177, 3177, 3177, 3193, 3193, 3193, 3193], "ζ = 1": [23, 26, 28, 39, 40, 41, 46, 52, 56, 60, 63, 65, 69, 69, 79, "…", 3177, 3193, 3193, 3193, 3193]}, "(0, 0, ζ)": {"ζ = 0": [0, 0, 0, 33, 43, 47, 48, 48, 56, 57, 68, 69, 70, 74, 77, 87, 92, "…", 3177, 3193, 3193, 3193, 3193], "ζ = 1/4*": [12, 15, 28, 37, 38, 40, 48, 53, 54, 58, 67, 69, 70, 77, 79, "…", 3177, 3177, 3193, 3193, 3193, 3193], "ζ = 1/2": [26, 26, 29, 29, 38, 38, 55, 55, 56, 56, 62, 62, 76, 76, 81, 81, 91, 91, 104, 104, 106, 106, 112, 112, 113, 113, 124, 124, 131, 131, "…", 3163, 3163, 3177, 3177, 3177, 3177, 3193, 3193, 3193, 3193]}}, "density_of_states": {"bin_width_cm-1": 200, "percent_of_modes": [21, 9, 9, 8, 9, 9, 10, 9, 2, 0, 0, 4, 0, 0, 0, 11]}, "mean_frequency_cm-1": 1044, "mean_frequency_by_element_cm-1": {"Mn": 172, "C": 847, "N": 606, "H": 1672}, "debye_temperature_of_the_mean_frequency_K": 2003, "widest_gap_cm-1": 709, "branch_groups": [{"branches": 58, "range_cm-1": [0, 277], "kinetic_energy_percent": {"N": 44, "C": 41, "Mn": 10}}, {"branches": 2, "range_cm-1": [304, 306], "kinetic_energy_percent": {"C": 56, "H": 30, "N": 13}}, {"branches": 2, "range_cm-1": [335, 337], "kinetic_energy_percent": {"C": 62, "H": 33}}, {"branches": 4, "range_cm-1": [393, 395], "kinetic_energy_percent": {"C": 68, "H": 32}}, {"branches": 2, "range_cm-1": [455, 456], "kinetic_energy_percent": {"C": 64, "H": 19, "N": 16}}, {"branches": 2, "range_cm-1": [496, 497], "kinetic_energy_percent": {"C": 58, "N": 21, "H": 20}}, {"branches": 10, "range_cm-1": [511, 527], "kinetic_energy_percent": {"C": 68, "N": 27}}, {"branches": 6, "range_cm-1": [545, 557], "kinetic_energy_percent": {"C": 75, "N": 19}}, {"branches": 2, "range_cm-1": [607, 608], "kinetic_energy_percent": {"C": 59, "H": 32}}, {"branches": 4, "range_cm-1": [652, 659], "kinetic_energy_percent": {"C": 69, "N": 31}}, {"branches": 4, "range_cm-1": [678, 685], "kinetic_energy_percent": {"C": 90}}, {"branches": 2, "range_cm-1": [731, 733], "kinetic_energy_percent": {"C": 50, "H": 35, "N": 15}}, {"branches": 2, "range_cm-1": [750, 751], "kinetic_energy_percent": {"C": 63, "H": 19, "N": 18}}, {"branches": 4, "range_cm-1": [788, 791], "kinetic_energy_percent": {"C": 58, "H": 30, "N": 12}}, {"branches": 2, "range_cm-1": [817, 821], "kinetic_energy_percent": {"H": 53, "C": 40}}, {"branches": 2, "range_cm-1": [831, 834], "kinetic_energy_percent": {"H": 69, "C": 29}}, {"branches": 4, "range_cm-1": [892, 899], "kinetic_energy_percent": {"H": 78, "C": 21}}, {"branches": 2, "range_cm-1": [933, 935], "kinetic_energy_percent": {"C": 57, "H": 42}}, {"branches": 4, "range_cm-1": [946, 954], "kinetic_energy_percent": {"N": 81, "C": 18}}, {"branches": 2, "range_cm-1": [975, 977], "kinetic_energy_percent": {"H": 60, "C": 39}}, {"branches": 4, "range_cm-1": [984, 992], "kinetic_energy_percent": {"H": 67, "C": 33}}, {"branches": 4, "range_cm-1": [1006, 1010], "kinetic_energy_percent": {"H": 69, "C": 31}}, {"branches": 2, "range_cm-1": [1021, 1021], "kinetic_energy_percent": {"C": 70, "H": 28}}, {"branches": 4, "range_cm-1": [1030, 1035], "kinetic_energy_percent": {"C": 53, "N": 40}}, {"branches": 4, "range_cm-1": [1089, 1092], "kinetic_energy_percent": {"C": 50, "H": 45}}, {"branches": 4, "range_cm-1": [1117, 1127], "kinetic_energy_percent": {"H": 63, "C": 29}}, {"branches": 2, "range_cm-1": [1193, 1194], "kinetic_energy_percent": {"H": 80, "C": 20}}, {"branches": 4, "range_cm-1": [1216, 1221], "kinetic_energy_percent": {"H": 59, "C": 41}}, {"branches": 6, "range_cm-1": [1233, 1251], "kinetic_energy_percent": {"H": 63, "C": 37}}, {"branches": 2, "range_cm-1": [1304, 1306], "kinetic_energy_percent": {"C": 64, "H": 18, "N": 18}}, {"branches": 2, "range_cm-1": [1318, 1318], "kinetic_energy_percent": {"C": 62, "N": 27, "H": 10}}, {"branches": 2, "range_cm-1": [1343, 1345], "kinetic_energy_percent": {"H": 57, "C": 27, "N": 16}}, {"branches": 2, "range_cm-1": [1351, 1351], "kinetic_energy_percent": {"H": 64, "C": 30}}, {"branches": 2, "range_cm-1": [1372, 1373], "kinetic_energy_percent": {"H": 69, "C": 31}}, {"branches": 2, "range_cm-1": [1391, 1391], "kinetic_energy_percent": {"H": 75, "C": 25}}, {"branches": 4, "range_cm-1": [1429, 1436], "kinetic_energy_percent": {"N": 98}}, {"branches": 8, "range_cm-1": [1447, 1465], "kinetic_energy_percent": {"H": 65, "C": 30}}, {"branches": 4, "range_cm-1": [1524, 1527], "kinetic_energy_percent": {"C": 52, "H": 42}}, {"branches": 4, "range_cm-1": [1585, 1587], "kinetic_energy_percent": {"C": 79, "N": 13}}, {"branches": 4, "range_cm-1": [1637, 1644], "kinetic_energy_percent": {"C": 85, "H": 12}}, {"branches": 2, "range_cm-1": [2217, 2231], "kinetic_energy_percent": {"C": 65, "N": 35}}, {"branches": 6, "range_cm-1": [2238, 2294], "kinetic_energy_percent": {"C": 67, "N": 33}}, {"branches": 4, "range_cm-1": [3003, 3009], "kinetic_energy_percent": {"H": 94}}, {"branches": 2, "range_cm-1": [3075, 3075], "kinetic_energy_percent": {"H": 92}}, {"branches": 2, "range_cm-1": [3092, 3093], "kinetic_energy_percent": {"H": 92}}, {"branches": 4, "range_cm-1": [3155, 3156], "kinetic_energy_percent": {"H": 92}}, {"branches": 4, "range_cm-1": [3162, 3163], "kinetic_energy_percent": {"H": 92}}, {"branches": 4, "range_cm-1": [3176, 3177], "kinetic_energy_percent": {"H": 91}}, {"branches": 4, "range_cm-1": [3193, 3194], "kinetic_energy_percent": {"H": 92}}], "zero_point_energy_meV_per_atom": 194.2, "vibrational_free_energy_meV_per_atom": {"50 K": 194, "100 K": 192, "200 K": 185, "298 K": 175, "600 K": 121, "1000 K": 12}, "vibrational_entropy_J_per_K_mol_atoms": {"50 K": 1.8, "100 K": 4.4, "200 K": 8.7, "298 K": 12.3, "600 K": 21.5, "1000 K": 30.8}, "isochoric_heat_capacity_J_per_K_mol_atoms": {"50 K": 2.6, "100 K": 4.9, "200 K": 7.8, "298 K": 10.3, "600 K": 16.1, "1000 K": 19.9}, "isochoric_specific_heat_at_298_K_J_per_g_K": 1.03, "mean_on_site_force_constant_N_per_m": {"Mn": 120, "C": 833, "N": 618, "H": 228}, "rms_displacement_along_one_axis_at_298_K_Å": null, "rms_displacement_along_one_axis_at_0_K_Å": null, "rms_displacement_by_axis_at_298_K_Å": null}, "ground_state": {"method": "r²SCAN+rVV10", "program": "dft", "energy_above_hull_meV_per_atom": 234, "magnetic_order": "antiferromagnetic"}, "notes_on_the_results": {"notes": ["The mode of 18 cm⁻¹ at q = (1/2, 1/2, 0) is within the calculation's noise of zero, and so might be imaginary.", "The zone's boundary is listed only where a wave doubles the cell. The softest mode there has 49% of its kinetic energy on C, 31% on N and 15% on Mn. H moves furthest.", "A mode at Γ or on the zone's boundary is too soft, beside the calculation's noise, to be sure of its frequency or that it's real, so the displacements are unsettled and may be far off, and the sums at 50 to 200 K are less sure than the rest.", "The forces are those of its calculated antiferromagnetic order at 0 K.", "The remaining notes are on the crystal's structure and ground state.", "The crystal's relaxation moved far from the starting structure.", "Its volume ends 8% smaller and its cell's c ends 10% shorter than in the measured structure from which it began. The calculation leaves out thermal and zero-point expansion."]}, "run_times": {"this_property": ["r²SCAN+rVV10 single point, 509 runs (spin-polarised): from 28 s (74 atoms, 32 k-points) to 5.3 min (148 atoms, 16 k-points) on 16 vCPUs, summing to 15 h.", "PBEsol+U single point (74 atoms, 16 k-points, spin-polarised): 11 s on 16 vCPUs (AMD EPYC).", "PBEsol+U relaxation, 3 runs (74 atoms, spin-polarised): from 17 s (16 k-points, 2 steps) to 99 s (16 k-points, 16 steps) on 16 vCPUs, summing to 2.6 min.", "PBEsol+U single point with band energies, 2 runs (74 atoms, 48 k-points, spin-polarised): 56 s (bands at 53 k-points) and 76 s (bands at 76 k-points) on 16 vCPUs.", "PBEsol+U DFPT permittivity and Born charges with their ground state (74 atoms, 18 k-points, further k-points of its own for the field's response, spin-polarised): 2.0 min on 16 vCPUs (AMD EPYC).", "phonopy, phonon spectrum and thermal properties from given force constants (74 atoms): 49 s on 4 vCPUs (AMD EPYC).", "phonopy, phonon density of states from given force constants (74 atoms): 17 s on 4 vCPUs (AMD EPYC).", "phonopy, phonon dispersion from given force constants (74 atoms): 5 s on 4 vCPUs (AMD EPYC).", "Together these used 237 vCPU-hours."]}}